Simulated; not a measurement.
{"formula": "CoAuTe2", "space_group": "R-3m", "property": "Mössbauer parameters", "of": {"nucleus": "197Au"}, "method": {"name": "r²SCAN", "program": "dft", "known_error": "Those of linear gold(I) were 11 to 38% too small, and those of square-planar gold(III) up to 1.9 mm/s off, most of all where the measured one is near zero. These runs use the DFT code's usual PAW data, as the ground state did."}, "notes": ["The hyperfine field rests on the calculated magnetic order, leaves out its orbital and dipolar parts, which can be as large, and isn't given as a value. It has hardly been tested at this nucleus, and may be several times off.", "Spin–orbit coupling is left out, which can move the gradients at and beside Au and Te. In our tests it moved some heavy elements' by next to nothing, and Bi's in Bi₂Se₃ by over half.", "The gradients are those of the magnetic state, whose order, uneven filling of the orbitals or slight distortion can give a site a gradient or an asymmetry that the structure's symmetry forbids."], "caution": "The crystal's structure or ground state is in some doubt; see the notes after the results.", "structure": {"cell": {"a": 3.817, "c": 23.306}, "sites": [["Co", "3a", 0, 0, 0], ["Au", "3b", 0, 0, 0.5], ["Te", "6c", 0, 0, 0.3886]], "relaxed_in": "r²SCAN", "starting_structure": "a calculated one from the Alexandria database"}, "values": {"sites": {"Au": {"isomer_shift_mm_per_s": null, "quadrupole_splitting_mm_per_s": -4.33, "Vzz_1e21_V_per_m2": -40.8, "asymmetry": 0, "Vzz_axis": "along c (towards a neighbouring Te)", "contact_hyperfine_field_T": null}}}, "ground_state": {"method": "r²SCAN", "program": "dft", "energy_above_hull_meV_per_atom": 69, "magnetic_order": "ferromagnetic", "kind_of_order_is_decided_in_this_method": false}, "notes_on_the_results": {"notes": ["The parameters are for atoms at rest. Velocities are for the γ ray of 77.3 keV. The splitting has the sign of eQVzz, for the ground level's tabulated quadrupole moment Q of +547 mb (Stone, IAEA, INDC(NDS)-0833, 2021).", "At Au the isomer shift comes out as +2.43 mm/s.", "At Au the calculation gives a contact hyperfine field of +2.1 T, counted as positive along the crystal's net spin moment.", "By Löwdin's projections in the DFT code, Au's d orbitals hold 9.77 electrons, and dxy + dx²−y² − (dxz + dyz)/2 − dz² is +0.17, with z along the axis of Vzz. These counts move charge from anions to cations, so they compare only between sites with like neighbours, and to about 0.03 electron. A positive imbalance makes Vzz more positive, but uneven p orbitals, which aren't counted, often outweigh it.", "The isomer shift is against a source in Pt, from the density at the nucleus by a straight line that is fitted to the measured shifts of 12 sites. It misses those by nearly a fifth of their range, so the shift isn't given as a value.", "The remaining notes are on the crystal's structure and ground state.", "DFT often gives a metal weak moments that the real one lacks, so this one's may not be real."]}, "run_times": {"this_property": ["r²SCAN single point with electric field gradients (4 atoms, 10,800 k-points, spin-polarised): 76 s on 16 vCPUs (Intel Xeon).", "r²SCAN single point with electric field gradients on a coarser k-mesh as a check (4 atoms, 4,624 k-points, spin-polarised): 42 s on 16 vCPUs (Intel Xeon).", "r²SCAN single point (4 atoms, 2,700 k-points, spin-polarised): 48 s on 16 vCPUs (AMD EPYC).", "Together these used 44 vCPU-minutes."]}}